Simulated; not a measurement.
{"material": "Mg₂Y on 4H-SiC(000-1)", "family": "contacts to silicon carbide", "design": {"semiconductor": "4H-SiC", "face": "(000-1)", "contact": "Mg2Y"}, "name": "Mg₂Y on 4H-SiC(000-1)", "semiconductor": "4H-SiC", "semiconductor_face": "(000-1)", "contact": "Mg2Y", "contact_structure": "relaxed from COD 1538856", "contact_space_group": "P6_3/mmc", "spin": "none, so any magnetic order is left out", "terminating_element": null, "segregated_element": null, "method": "Periodic cells of alternating semiconductor and contact, each with two interfaces and its own orientation of the contact, which takes the strain. The learned potential PET-MAD chose each cell's endings and arrangement. Our DFT code then relaxed all but the semiconductor's middle in r²SCAN (PAW, 480 eV). A barrier joins r²SCAN's Fermi level to the bulk's HSE06 band edges through the electrostatic potential in that middle, with spin–orbit coupling in the valence edge. It is the named face's, and the interface energy is the mean of that face's and the opposite one's. The interface energy is against the bulk semiconductor and the strained contact, whose strain energy is the learned potential's, at the chemical potentials given, which are in the middle of any range that is left free, and against the pure element for any added atoms. That with no reservoir has each cell at the potentials that favour it least, of those that the two crystals allow. A relaxation has settled once its forces are under 0.12 eV/Å and the next step promises under 0.03 eV, or once they are under 0.35 eV/Å and two steps have gained under 0.03 eV.", "check_against_measurements": {"summary": "This method failed its comparison with measurements on such contacts. Against 8 published barriers of cleanly laid or reacted contacts on bare 6H-SiC, it was 0.39 eV off (root mean square), and 0.18 eV too high on average. Seven more, on oxygen-covered 3C-SiC, were 0.71 eV too low. Over all 15, the difference between two contacts was 0.51 eV off, which is worse than the 0.41 eV of predicting none, and had the right sign in only 12 of 23 pairs that differ by 0.2 eV or more. Most compounds, and interface energies, are unchecked. The calculated gaps are 0.11 to 0.14 eV under the measured ones in Hara's thesis (Kyoto University). So these values are this method's, and aren't known to be a real contact's.", "properties": {}}, "notes": ["with one cell, the barrier is that of the arrangement found, and another search could give a different one", "on this polar face the barrier is rough, as the potential's slope in the semiconductor's middle is followed in a straight line to the face", "every interface is clean and at 0 K; the search lets the outer 3 to 4 Å of each crystal mix, which for a reactive metal can take up most or all of the contact, as that may be only 11 Å thick", "the search is short and can miss the lowest arrangement, and the barriers have no image lowering or band bending", "the k-mesh is shifted to leave out the zone's centre, so states at a band's very edge aren't sampled; a negative barrier means that the Fermi level lies in the band, and its size is rough", "VASP supplied the band edges' small steps from the k-mesh to the true extrema, and the spin–orbit shift", "the search could add or remove outer atoms, so the element that meets the contact needn't be the one that usually ends this face"], "electron_barrier_eV": 1.57, "hole_barrier_eV": 1.57, "hse06_band_gap_eV": 3.14, "interface_energy_J_per_m2": 0.98, "interface_energy_with_no_reservoir_J_per_m2": 1.22, "values_are": "means over the cells", "cells_without_a_result": 0, "barrier_standard_error_eV": 0.27, "barrier_standard_error_is": "from the 0.27 eV by which such a contact's cells usually scatter", "chemical_potentials_against_the_elements_eV": {"Si": -0.36, "C": -0.36, "Mg": -0.09, "Y": -0.18}, "cells": [{"contact_face": "(0001)", "contact_strains_percent": [1.6, 1.6], "area_angstrom2": 32.8, "formula": "C32Mg13Si34Y8", "electron_barrier_eV": 1.57, "hole_barrier_eV": 1.57, "interface_energy_J_per_m2": 0.98, "rough_electron_barrier_at_the_opposite_face_eV": 2.17, "k_mesh": [6, 6, 1], "largest_force_eV_per_angstrom": 0.033, "relaxation_settled": true, "thickest_mixed_layer_angstrom": 0.0, "contact_atoms": 21, "contact_atoms_over_3.6_angstrom_from_the_semiconductors": 15, "structure_from_the_learned_potential": {"lattice_angstrom": [[6.152, 0.0, 0.0], [3.076, 5.327, 0.0], [-1.539, -2.677, 38.56]], "species": ["Mg", "Mg", "Mg", "Y", "Mg", "Y", "Si", "Si", "Si", "C", "C", "C", "C", "Si", "Si", "Si", "Si", "C", "C", "C", "C", "Si", "Si", "Si", "Si", "C", "C", "C", "C", "Si", "Si", "Si", "Si", "C", "C", "C", "C", "Si", "Si", "Si", "Si", "C", "C", "C", "C", "Si", "Si", "Si", "Si", "C", "C", "C", "C", "Si", "Si", "Si", "Si", "C", "C", "C", "C", "Si", "Si", "Si", "Si", "C", "C", "C", "C", "Si", "Si", "Si", "Y", "Mg", "Y", "Mg", "Mg", "Mg", "Y", "Mg", "Y", "Mg", "Mg", "Mg", "Y", "Mg", "Y"], "cartesian_positions_angstrom": [[1.593, 0.866, -14.872], [4.567, 0.866, -14.878], [6.157, 3.616, -14.876], [3.081, 3.555, -12.843], [6.151, 1.782, -12.529], [6.152, 5.333, -11.22], [4.646, 2.649, -10.288], [6.155, 0.039, -10.291], [7.66, 2.651, -10.289], [3.077, 3.555, -9.793], [4.636, 0.903, -9.743], [1.52, 0.904, -9.742], [6.152, 3.534, -9.744], [4.61, 0.889, -7.893], [6.151, 3.559, -7.894], [1.543, 0.888, -7.893], [3.077, 3.554, -7.852], [4.614, 4.443, -7.251], [3.076, 1.778, -7.251], [7.689, 4.442, -7.253], [6.152, 1.779, -7.232], [3.076, 1.777, -5.356], [4.615, 4.442, -5.356], [6.151, 1.778, -5.357], [7.688, 4.442, -5.358], [4.613, 0.889, -4.718], [6.152, 3.555, -4.718], [1.538, 0.89, -4.718], [3.075, 3.554, -4.721], [4.614, 0.888, -2.832], [6.152, 3.552, -2.832], [1.538, 0.888, -2.832], [3.076, 3.552, -2.832], [0.0, 0.0, -2.209], [7.69, 2.664, -2.209], [6.152, 5.327, -2.209], [4.614, 2.664, -2.209], [0.0, 0.0, -0.315], [7.69, 2.664, -0.315], [6.152, 5.327, -0.315], [4.614, 2.664, -0.315], [4.614, 0.888, 0.315], [6.152, 3.552, 0.315], [1.538, 0.888, 0.315], [3.076, 3.552, 0.315], [4.614, 0.888, 2.203], [6.152, 3.552, 2.203], [1.538, 0.888, 2.203], [3.076, 3.552, 2.203], [3.076, 1.776, 2.826], [4.614, 4.44, 2.826], [6.152, 1.776, 2.826], [7.69, 4.44, 2.826], [3.083, 1.78, 4.718], [4.614, 4.43, 4.718], [6.144, 1.78, 4.718], [7.689, 4.439, 4.735], [4.613, 0.89, 5.368], [6.149, 3.549, 5.368], [1.538, 0.887, 5.317], [3.077, 3.549, 5.368], [1.537, 0.886, 7.175], [3.113, 3.527, 7.274], [4.613, 0.93, 7.275], [6.114, 3.527, 7.275], [0.009, 0.003, 7.832], [3.065, 0.003, 7.833], [1.538, 2.65, 7.833], [4.613, 2.661, 7.94], [0.231, 0.133, 9.691], [1.541, 2.39, 9.692], [2.847, 0.131, 9.694], [4.617, 2.66, 10.437], [7.695, 4.44, 11.482], [1.539, 0.881, 12.148], [3.117, 3.524, 13.929], [4.616, 0.929, 13.929], [6.112, 3.524, 13.929], [1.538, 0.886, 15.758], [7.694, 4.436, 16.396], [4.617, 2.659, 16.999], [1.545, 2.615, 18.838], [3.042, 0.019, 18.84], [0.043, 0.018, 18.839], [4.619, 2.657, 20.655], [7.697, 4.435, 21.265], [1.542, 0.883, 21.941]]}, "structure_relaxed_in_r2scan": {"lattice_angstrom": [[6.152, 0.0, 0.0], [3.076, 5.327, 0.0], [-1.538, -2.673, 38.585]], "species": ["Mg", "Mg", "Mg", "Y", "Mg", "Y", "Si", "Si", "Si", "C", "C", "C", "C", "Si", "Si", "Si", "Si", "C", "C", "C", "C", "Si", "Si", "Si", "Si", "C", "C", "C", "C", "Si", "Si", "Si", "Si", "C", "C", "C", "C", "Si", "Si", "Si", "Si", "C", "C", "C", "C", "Si", "Si", "Si", "Si", "C", "C", "C", "C", "Si", "Si", "Si", "Si", "C", "C", "C", "C", "Si", "Si", "Si", "Si", "C", "C", "C", "C", "Si", "Si", "Si", "Y", "Mg", "Y", "Mg", "Mg", "Mg", "Y", "Mg", "Y", "Mg", "Mg", "Mg", "Y", "Mg", "Y"], "cartesian_positions_angstrom": [[1.591, 0.868, -14.883], [4.575, 0.868, -14.893], [6.158, 3.612, -14.883], [3.077, 3.554, -12.756], [6.149, 1.776, -12.508], [6.153, 5.329, -11.188], [4.639, 2.65, -10.318], [6.151, 0.03, -10.318], [7.664, 2.65, -10.32], [3.076, 3.553, -9.797], [4.638, 0.903, -9.73], [1.514, 0.902, -9.732], [6.152, 3.526, -9.732], [4.612, 0.888, -7.878], [6.152, 3.554, -7.879], [1.539, 0.888, -7.879], [3.076, 3.552, -7.858], [4.612, 4.439, -7.251], [3.076, 1.779, -7.25], [7.692, 4.439, -7.251], [6.152, 1.776, -7.225], [3.076, 1.777, -5.353], [4.613, 4.44, -5.354], [6.152, 1.776, -5.351], [7.69, 4.439, -5.354], [4.612, 0.887, -4.718], [6.152, 3.554, -4.717], [1.539, 0.887, -4.718], [3.076, 3.552, -4.718], [4.614, 0.888, -2.832], [6.152, 3.552, -2.832], [1.538, 0.888, -2.832], [3.076, 3.552, -2.832], [0.0, 0.0, -2.209], [7.69, 2.664, -2.209], [6.152, 5.327, -2.209], [4.614, 2.664, -2.209], [0.0, 0.0, -0.315], [7.69, 2.664, -0.315], [6.152, 5.327, -0.315], [4.614, 2.664, -0.315], [4.614, 0.888, 0.315], [6.152, 3.552, 0.315], [1.538, 0.888, 0.315], [3.076, 3.552, 0.315], [4.614, 0.888, 2.203], [6.152, 3.552, 2.203], [1.538, 0.888, 2.203], [3.076, 3.552, 2.203], [3.076, 1.776, 2.826], [4.614, 4.44, 2.826], [6.152, 1.776, 2.826], [7.69, 4.44, 2.826], [3.084, 1.78, 4.715], [4.614, 4.43, 4.715], [6.144, 1.78, 4.715], [7.69, 4.44, 4.733], [4.614, 0.889, 5.368], [6.151, 3.551, 5.368], [1.538, 0.888, 5.313], [3.077, 3.551, 5.368], [1.538, 0.887, 7.162], [3.116, 3.528, 7.273], [4.614, 0.934, 7.273], [6.112, 3.528, 7.273], [0.014, 0.008, 7.833], [3.061, 0.009, 7.834], [1.538, 2.646, 7.834], [4.615, 2.664, 7.945], [0.231, 0.133, 9.683], [1.536, 2.388, 9.682], [2.837, 0.135, 9.682], [4.626, 2.67, 10.471], [7.68, 4.432, 11.486], [1.541, 0.888, 12.106], [3.122, 3.517, 13.911], [4.609, 0.941, 13.912], [6.099, 3.518, 13.914], [1.531, 0.88, 15.741], [7.689, 4.435, 16.366], [4.611, 2.658, 16.999], [1.552, 2.614, 18.812], [3.044, 0.03, 18.813], [0.048, 0.022, 18.814], [4.62, 2.662, 20.644], [7.696, 4.437, 21.253], [1.55, 0.889, 21.954]]}}], "notes_on_the_results": {"notes": ["the search could add or remove atoms at the chemical potentials given, as if from a reservoir, and the interface energy includes what that gained; had the two crystals been their only source, with pure elements left over, the same cells would give 1.22 J/m², or less if those elements reacted in turn"]}, "run_times": ["structure search with the learned potential PET-MAD (87 atoms): 450 s on 16 vCPUs (Intel Xeon).", "r²SCAN relaxation in our DFT code (87 atoms): 178 s on 16 vCPUs (Intel Xeon).", "r²SCAN single point in our DFT code (87 atoms): 323 s on 16 vCPUs (Intel Xeon)."]}